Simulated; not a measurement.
{"formula": "MgMoO4", "space_group": "P2/c", "property": "Seebeck coefficient against doping and temperature", "of": {"carriers": "holes"}, "method": {"name": "Boltzmann equation at a constant relaxation time, on r²SCAN's bands with spin–orbit coupling", "program": "The DFT code and BoltzTraP2 26.3.1"}, "notes": ["BoltzTraP2 interpolated the bands from 340 k-points that symmetry leaves distinct, and misses further points near the edges by about 1 meV.", "Each mass is that of one parabolic band with as many holes and the same conductivity or Seebeck coefficient.", "The values without an axis are for grains of all orientations side by side. In so low a symmetry the axes are the conductivity's principal ones, which are found anew at each doping and temperature.", "While one sign of carrier conducts, the coefficient depends on how the relaxation time changes with energy, and not on its length. The second set of values has scattering in proportion to the density of states, which in doped crystals missed measurements by more, nearly always falling short, and sometimes had the wrong sign.", "Doping only moves the Fermi level in the static crystal's bands, which is crude at 10²¹ per cm³. Phonon drag and polarons are left out, and whether the crystal can be so doped or so heated isn't calculated.", "The remaining notes are on the crystal's structure and ground state.", "The gap in r²SCAN is typically 20 to 30% too narrow, by our tests."], "caution": "Some of these results are doubtful; see the notes after them.", "values": {"net_doping_per_cm3": [1e+18, 1e+19, 1e+20, 1e+21], "seebeck_coefficient_microvolt_per_K": {"300 K": [731, 533, 339, 160], "600 K": [818, 620, 422, 228], "900 K": [853, 654, 456, 258]}, "seebeck_coefficient_with_scattering_by_density_of_states_microvolt_per_K": {"300 K": [623, 425, 236, 96], "600 K": [749, 551, 355, 173], "900 K": [808, 609, 412, 220]}, "seebeck_coefficient_by_axis_microvolt_per_K": {"best conducting": {"300 K": [725, 527, 333, 158], "600 K": [819, 621, 423, 230], "900 K": [856, 657, 459, 262]}, "second": {"300 K": [743, 545, 350, 165], "600 K": [817, 619, 421, 224], "900 K": [848, 650, 451, 253]}, "third": {"300 K": [728, 530, 336, 160], "600 K": [816, 618, 420, 226], "900 K": [854, 656, 458, 260]}}, "conductivity_over_relaxation_time_1e18_per_ohm_m_s": {"300 K": [0.0096, 0.096, 0.95, 9.0], "600 K": [0.0077, 0.077, 0.77, 7.3], "900 K": [0.0063, 0.063, 0.63, 6.0]}, "conductivity_over_relaxation_time_by_axis_1e18_per_ohm_m_s": {"best conducting": {"300 K": [0.014, 0.14, 1.4, 13], "600 K": [0.011, 0.11, 1.1, 11], "900 K": [0.0093, 0.093, 0.93, 8.9]}, "second": {"300 K": [0.0093, 0.093, 0.94, 9.3], "600 K": [0.0079, 0.079, 0.78, 7.5], "900 K": [0.0063, 0.063, 0.63, 6.0]}, "third": {"300 K": [0.0051, 0.051, 0.5, 4.7], "600 K": [0.004, 0.04, 0.4, 3.8], "900 K": [0.0032, 0.032, 0.32, 3.1]}}, "fermi_level_below_the_valence_band_top_eV": {"300 K": [-0.14, -0.08, -0.02, 0.05], "600 K": [-0.36, -0.24, -0.12, 0.01], "900 K": [-0.6, -0.42, -0.24, -0.05]}, "conductivity_mass_in_electron_masses": {"300 K": [2.9, 3.0, 3.0, 3.1], "600 K": [3.7, 3.7, 3.7, 3.8], "900 K": [4.5, 4.5, 4.5, 4.7]}, "seebeck_mass_in_electron_masses": {"300 K": [6.3, 6.3, 6.4, 6.7], "600 K": [6.2, 6.2, 6.2, 6.1], "900 K": [5.4, 5.4, 5.4, 5.2]}, "highest_power_factor_over_relaxation_time_1e10_W_per_m_K2_s": {"300 K": 23, "600 K": 38, "900 K": 40}, "doping_at_that_power_factor_per_cm3": {"300 K": 1e+21, "600 K": 1e+21, "900 K": 1e+21}, "seebeck_coefficient_at_that_power_factor_microvolt_per_K": {"300 K": 160, "600 K": 228, "900 K": 258}, "gap_of_these_bands_eV": 2.91}, "structure": {"cell": {"a": 4.691, "b": 5.701, "c": 4.884, "beta": 89.98}, "sites": [["Mg", "2e", 0, 0.177, 0.25], ["Mo", "2f", 0.5, 0.6895, 0.25], ["O", "4g", 0.2438, 0.1217, 0.5975], ["O", "4g", 0.2836, 0.3931, 0.0591]], "relaxed_in": "r²SCAN", "starting_structure": "a calculated one from the Materials Cloud three-dimensional crystals database, as copied in the data set Massive Atomic Diversity"}, "ground_state": {"method": "r²SCAN", "program": "dft", "energy_above_hull_meV_per_atom": 6, "magnetic_order": "none"}, "notes_on_the_results": {"notes": ["The bands have a gap of 2.91 eV, against a gap of 2.91 eV without spin–orbit coupling.", "Within 0.3 eV of their top, the valence bands have maxima at the zone-boundary point k = (0.5, 0, 0) (one valley), at a point near k = (0.26, 0, −0.24) (2 valleys, 0.04 eV lower) and at the zone-boundary point k = (0, 0.5, 0) (one valley, 0.05 eV lower). Here k is in the reciprocal axes of the conventional cell. Valleys with a barrier of under 15 meV between them count as one.", "The highest power factor is sought among the dopings of 10¹⁷ to 10²¹ per cm³ that give the coefficient the carriers' own sign, and leave the Fermi level within 0.5 eV of the gap. At 300, 600 and 900 K it is still rising at one of those limits.", "The remaining notes are on the crystal's structure and ground state.", "The crystal lies 6 meV per atom above another structure of this formula, a measured one (COD 2300504) in space group C2/m."], "on_the_method": {"known_error": "In our only tests with gaps over 1 eV in r²SCAN, on three oxides and TiCoSb, whose gaps reach 2.2 eV, it fell short of all 14 measured coefficients, typically by a third."}}, "run_times": {"this_property": ["r²SCAN+SOC single point with band energies, 3 runs (12 atoms, 72 k-points): from 7 s (bands at 14 k-points) to 25 s (bands at 269 k-points) on 16 vCPUs (AMD EPYC), summing to 41 s.", "BoltzTraP2, band interpolation and Boltzmann transport (12 atoms, 14 bands, 340 irreducible k-points): 8 s on 4 vCPUs (AMD EPYC).", "BoltzTraP2, band interpolation and search for valleys (12 atoms, 14 bands, 340 irreducible k-points): 4 s on 4 vCPUs (AMD EPYC).", "Together these used 12 vCPU-minutes."]}}